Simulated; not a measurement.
{"material": "amorphous SiO₂/largely crystalline HfO₂ with an oxide layer of 75% Sr and 25% Sn", "family": "dipole layers between amorphous silica and largely crystalline hafnia", "design": {"dopant": "Sr", "codopant": "Sn", "share": 25}, "added_cations_1e14_per_cm2": {"Sn": 1.81, "Sr": 5.44}, "method": "Learned potentials made this structure. NEP89 quenched the two films, and PET-MAD relaxed them, and then, with every mass set to 25 u, melted the middle of the stack at 5000 K, held it at 3200 K for 4.5 ps, cooled it to 1400 K in 9 ps and then to 100 K, and relaxed it. r²SCAN at 500 eV (PAW, Γ point, dipole correction) then relaxed it for up to 12 steps, towards 0.12 eV/Å. Atoms tagged 0 stayed where the potentials put them, and those tagged 2 moved as one body. The undoped stacks' and crystalline oxides' values were calculated beforehand in the DFT code, with the same PAW files. A threshold shift is the vacuum step of a blank, which is the same stack with a layer of HfO₂, less this stack's.", "check_against_measurements": "This method missed its check: for six elements, differences between mean shifts were 0.32 V off, where 0.25 was allowed and predicting no change gives 0.44. That supports a large change's direction, and not its size. The other quantities are unchecked. No measured shift was compared for Sn. Measured with Sr alone, in other stacks: the most negative of five caps of unknown dose (Kirsch et al., Applied Physics Letters, 2008), whose shifts were 0.25 to 0.6 V in size (Sivasubramani et al., VLSI Symposium 2007).", "limits": "There is no silicon channel, gate metal or fixed charge, and the layer was put at the interface by hand. The potentials have no explicit long-range electrostatics. PET-MAD's energies favour large dipoles more than r²SCAN's do, so it probably exaggerates differences between layers. The slab's free faces can set its gap. The melt's height is fixed by an assumed volume for each oxide, which the added thickness mostly repeats.", "note": "This is one small glass. Its step scatters from glass to glass by 0.6 to 1.2 V, depending on the layer, so only the mean of many is a prediction. A state's shares are as the DFT code divides it among the atoms, and another division would give other shares.", "zero_of_the_shifts": "The blank only adds HfO₂ to HfO₂, which should shift nothing, yet its vacuum step lies 0.26 ± 0.05 V from that of the stack with no layer, for an unknown cause. So the zero of these shifts is unsure by about that much, and those from the blank were mostly more negative than the measured ones.", "threshold_shift_of_all_cells_V": {"mean": -0.89, "standard_error": 0.088, "cells": 121, "mean_from_the_stack_with_no_layer": -0.623}, "r2SCAN": {"vacuum_step_hafnia_less_silica_eV": 0.737, "slab_gap_eV": 2.064, "highest_filled_state_shares": {"O": 0.95, "Si": 0.0, "Hf": 0.01, "Sr": 0.03, "Sn": 0.01}, "lowest_empty_state_shares": {"O": 0.52, "Si": 0.47, "Hf": 0.0, "Sr": 0.01, "Sn": 0.0}, "threshold_shift_V": -2.381, "largest_force_left_eV_per_angstrom": 0.082, "dopants": {"Sn": {"effective_coordination_number": 5.56, "oxygen_bond_angstrom": 2.09, "share_of_its_oxygens_on_Si": 0.5, "share_of_its_oxygens_on_Hf": 0.58}, "Sr": {"effective_coordination_number": 4.9, "oxygen_bond_angstrom": 2.518, "share_of_its_oxygens_on_Si": 0.27, "share_of_its_oxygens_on_Hf": 0.73}}, "Si_O_Si_bridges": 41, "oxygens_on_one_Si": 13, "O_O_bonds": 0}, "structure_from_the_learned_potentials": {"cell_angstrom": [10.5, 10.5, 29.0], "elements": "O Si Si O O Si Si O O Si O O Si O O O O O Si O O O O O O O O O Si O O Si O O O Si Si O O O Si O O O Si O O Si O O Si Si Si O Si O O O O Si O O Si Si Si O Si Si O O O O O O Hf O Hf Hf O O O O Hf Hf O Hf O O O O O O Hf Hf O O Hf Hf O O Hf O O Hf Hf O O O O Hf Hf O O Hf O O Hf O O O O O Hf O O Hf O Hf O Hf O O O O Hf O O O Hf O O O O Hf Sr O O O Sn Sn O O O Sr O Sr Sr O Sr O Sr O", "tags": "011101000001011010001111010101010000000011110111101000111001010111011001112211222121221112221211221122122221111211211122121212111222221211221121111111111111111111", "positions_angstrom": [[0.079, 10.281, 7.589], [4.298, 2.656, 14.04], [7.103, 5.599, 10.919], [0.737, 3.453, 9.71], [1.404, 2.57, 7.385], [7.089, 3.118, 9.055], [5.028, 10.358, 6.953], [2.867, 2.865, 5.275], [10.083, 4.404, 7.609], [9.795, 4.608, 5.998], [2.537, 8.238, 8.358], [8.632, 2.956, 9.465], [1.362, 2.436, 5.764], [0.7, 8.425, 18.509], [5.866, 9.987, 11.048], [9.0, 10.304, 5.43], [8.048, 6.894, 10.369], [5.268, 10.115, 8.533], [1.043, 3.939, 8.185], [8.203, 4.44, 5.646], [8.716, 9.181, 9.213], [4.072, 7.951, 11.103], [3.833, 2.439, 12.457], [9.062, 8.909, 11.943], [4.459, 1.349, 6.65], [9.919, 2.542, 11.846], [0.972, 0.906, 5.373], [2.848, 5.75, 11.923], [0.024, 10.211, 5.952], [8.356, 3.767, 14.479], [4.045, 9.175, 6.42], [5.306, 0.525, 9.893], [6.815, 3.069, 7.429], [0.403, 8.743, 5.43], [2.076, 5.134, 7.79], [9.358, 0.05, 8.642], [3.682, 5.298, 8.012], [0.218, 3.483, 5.237], [10.279, 6.094, 5.548], [7.656, 1.917, 5.311], [4.08, 6.261, 11.077], [1.821, 8.338, 14.274], [3.587, 3.998, 14.595], [3.766, 0.925, 10.34], [0.621, 7.326, 6.171], [3.94, 5.605, 9.561], [7.926, 4.918, 12.102], [4.898, 9.031, 12.011], [5.598, 8.419, 13.314], [2.228, 7.192, 5.96], [5.401, 8.482, 14.971], [4.264, 2.882, 6.121], [7.805, 0.562, 6.175], [8.265, 0.832, 7.72], [9.961, 2.518, 10.279], [6.209, 1.868, 9.697], [6.746, 4.583, 9.672], [6.435, 10.212, 6.171], [4.238, 3.925, 7.379], [8.574, 5.131, 13.619], [4.31, 6.599, 7.259], [0.329, 8.075, 10.241], [3.308, 7.849, 6.969], [3.244, 1.028, 11.896], [1.04, 8.13, 8.853], [10.046, 0.915, 9.801], [7.058, 3.302, 5.858], [8.922, 8.249, 10.545], [5.649, 6.029, 11.474], [5.545, 3.432, 5.242], [0.199, 7.421, 7.755], [0.308, 2.717, 15.384], [1.446, 5.7, 15.951], [9.249, 7.15, 20.037], [4.211, 3.795, 22.237], [0.329, 3.798, 23.712], [7.215, 10.314, 17.079], [7.078, 2.872, 15.722], [5.626, 5.55, 21.754], [3.096, 5.545, 21.949], [2.77, 0.294, 23.76], [5.886, 2.615, 14.104], [6.874, 2.044, 23.338], [0.226, 4.201, 16.787], [8.348, 5.546, 21.95], [6.875, 9.044, 23.338], [4.16, 3.763, 20.162], [4.156, 9.472, 15.279], [8.633, 3.641, 17.521], [8.02, 7.294, 23.761], [5.58, 3.798, 23.71], [5.623, 2.048, 21.752], [3.25, 4.973, 16.361], [1.626, 9.043, 23.339], [3.501, 1.431, 14.814], [5.874, 1.262, 16.367], [1.625, 5.544, 23.34], [4.212, 7.296, 22.239], [8.93, 6.215, 16.973], [6.009, 4.433, 16.397], [1.625, 2.044, 23.338], [0.329, 0.298, 23.711], [0.119, 10.447, 14.556], [9.462, 3.795, 22.238], [9.461, 7.297, 22.238], [0.328, 7.3, 23.714], [0.374, 2.049, 21.754], [2.149, 3.63, 17.227], [0.239, 5.151, 18.572], [5.55, 9.037, 19.596], [5.299, 5.431, 19.476], [3.098, 9.044, 21.95], [9.303, 3.815, 20.168], [8.724, 5.444, 18.932], [8.02, 0.294, 23.76], [3.831, 5.639, 18.155], [10.436, 0.97, 16.286], [7.087, 1.29, 18.719], [2.77, 7.292, 23.762], [3.097, 2.047, 21.949], [6.663, 3.86, 19.483], [8.347, 9.046, 21.95], [5.45, 2.17, 19.589], [2.771, 3.794, 23.763], [4.52, 7.339, 20.098], [9.461, 0.296, 22.236], [4.696, 0.263, 20.198], [8.842, 2.231, 19.117], [9.474, 0.417, 20.084], [4.21, 0.296, 22.237], [5.578, 0.299, 23.71], [0.376, 5.55, 21.755], [8.347, 2.046, 21.948], [5.578, 7.298, 23.713], [9.529, 9.072, 19.248], [0.375, 9.048, 21.754], [0.058, 2.053, 18.075], [9.286, 9.889, 17.341], [6.876, 5.544, 23.339], [5.626, 9.048, 21.755], [5.105, 9.669, 17.768], [3.981, 1.853, 18.269], [8.021, 3.794, 23.762], [4.003, 0.56, 16.746], [8.95, 0.619, 13.058], [1.755, 0.886, 12.498], [10.148, 5.442, 13.421], [8.368, 1.206, 15.878], [2.193, 10.234, 14.357], [6.988, 6.186, 16.26], [5.214, 7.009, 15.666], [7.773, 6.318, 14.401], [7.404, 9.092, 18.899], [1.249, 3.575, 13.2], [3.856, 10.158, 12.591], [1.007, 7.17, 12.542], [1.723, 6.656, 19.636], [6.778, 6.312, 18.405], [0.241, 7.905, 16.156], [6.823, 9.012, 15.601], [1.947, 2.654, 19.482], [1.937, 0.18, 16.437]]}, "structure_after_r2SCAN": {"cell_angstrom": [10.5, 10.5, 29.0], "elements": "O Si Si O O Si Si O O Si O O Si O O O O O Si O O O O O O O O O Si O O Si O O O Si Si O O O Si O O O Si O O Si O O Si Si Si O Si O O O O Si O O Si Si Si O Si Si O O O O O O Hf O Hf Hf O O O O Hf Hf O Hf O O O O O O Hf Hf O O Hf Hf O O Hf O O Hf Hf O O O O Hf Hf O O Hf O O Hf O O O O O Hf O O Hf O Hf O Hf O O O O Hf O O O Hf O O O O Hf Sr O O O Sn Sn O O O Sr O Sr Sr O Sr O Sr O", "tags": "011101000001011010001111010101010000000011110111101000111001010111011001112211222121221112221211221122122221111211211122121212111222221211221121111111111111111111", "positions_angstrom": [[0.079, 10.281, 7.589], [4.743, 2.766, 13.896], [7.187, 5.6, 10.886], [0.776, 3.468, 9.705], [1.404, 2.57, 7.385], [7.148, 3.14, 9.047], [5.028, 10.358, 6.953], [2.867, 2.865, 5.275], [10.083, 4.404, 7.609], [9.795, 4.608, 5.998], [2.537, 8.238, 8.358], [8.685, 2.966, 9.465], [1.362, 2.436, 5.764], [1.185, 8.706, 18.468], [5.975, 10.011, 10.978], [9.0, 10.304, 5.43], [8.089, 6.935, 10.388], [5.268, 10.115, 8.533], [1.043, 3.939, 8.185], [8.203, 4.44, 5.646], [8.759, 9.18, 9.235], [4.195, 7.952, 11.094], [4.321, 2.475, 12.311], [9.149, 8.993, 11.954], [4.459, 1.349, 6.65], [10.039, 2.552, 11.847], [0.972, 0.906, 5.373], [2.938, 5.768, 11.929], [0.024, 10.211, 5.952], [8.744, 3.842, 14.362], [4.045, 9.175, 6.42], [5.379, 0.553, 9.86], [6.815, 3.069, 7.429], [0.403, 8.743, 5.43], [2.076, 5.134, 7.79], [9.358, 0.05, 8.642], [3.682, 5.298, 8.012], [0.218, 3.483, 5.237], [10.279, 6.094, 5.548], [7.656, 1.917, 5.311], [4.17, 6.262, 11.075], [2.224, 8.454, 14.263], [4.027, 4.109, 14.429], [3.854, 0.975, 10.276], [0.621, 7.326, 6.171], [3.956, 5.614, 9.553], [8.047, 4.851, 11.988], [5.033, 9.061, 11.962], [5.821, 8.494, 13.228], [2.228, 7.192, 5.96], [5.655, 8.532, 14.887], [4.264, 2.882, 6.121], [7.805, 0.562, 6.175], [8.265, 0.832, 7.72], [10.011, 2.517, 10.288], [6.285, 1.882, 9.663], [6.82, 4.631, 9.597], [6.435, 10.212, 6.171], [4.238, 3.925, 7.379], [8.784, 5.178, 13.448], [4.31, 6.599, 7.259], [0.347, 7.998, 10.264], [3.308, 7.849, 6.969], [3.489, 1.158, 11.864], [1.066, 8.028, 8.888], [10.072, 0.929, 9.776], [7.058, 3.302, 5.858], [8.976, 8.273, 10.593], [5.727, 5.986, 11.453], [5.545, 3.432, 5.242], [0.199, 7.421, 7.755], [0.731, 2.813, 15.239], [1.894, 5.72, 15.636], [9.655, 7.4, 19.862], [4.68, 4.066, 22.066], [0.798, 4.069, 23.54], [7.623, 10.42, 16.95], [7.499, 3.025, 15.662], [6.096, 5.821, 21.583], [3.566, 5.816, 21.778], [3.24, 0.565, 23.588], [6.333, 2.751, 13.996], [7.344, 2.315, 23.166], [0.787, 4.263, 16.671], [8.817, 5.816, 21.778], [7.345, 9.315, 23.166], [4.603, 3.985, 19.977], [4.5, 9.599, 15.207], [9.087, 3.855, 17.32], [8.489, 7.565, 23.59], [6.049, 4.069, 23.538], [6.093, 2.319, 21.58], [3.758, 5.173, 16.154], [2.095, 9.314, 23.168], [3.949, 1.545, 14.677], [6.322, 1.33, 16.14], [2.095, 5.815, 23.168], [4.681, 7.566, 22.067], [9.175, 6.584, 16.756], [6.378, 4.594, 16.277], [2.094, 2.315, 23.166], [0.799, 0.569, 23.539], [0.48, 10.499, 14.499], [9.932, 4.066, 22.066], [9.931, 7.568, 22.066], [0.798, 7.571, 23.542], [0.844, 2.32, 21.582], [2.674, 3.838, 17.158], [0.595, 5.612, 18.193], [5.966, 9.272, 19.465], [5.689, 5.679, 19.308], [3.567, 9.315, 21.778], [9.799, 4.127, 19.954], [9.126, 5.739, 18.691], [8.49, 0.565, 23.589], [4.238, 5.898, 17.972], [10.834, 1.091, 16.186], [7.543, 1.562, 18.46], [3.239, 7.563, 23.59], [3.566, 2.318, 21.777], [7.129, 4.117, 19.312], [8.816, 9.317, 21.778], [5.934, 2.425, 19.42], [3.241, 4.065, 23.592], [4.927, 7.579, 19.937], [9.93, 0.567, 22.065], [5.126, 0.531, 20.022], [9.282, 2.52, 18.967], [9.929, 0.708, 19.91], [4.68, 0.567, 22.065], [6.048, 0.57, 23.539], [0.846, 5.821, 21.584], [8.817, 2.317, 21.776], [6.048, 7.569, 23.541], [9.983, 9.324, 19.152], [0.845, 9.319, 21.582], [0.515, 2.305, 17.911], [9.708, 10.024, 17.22], [7.345, 5.815, 23.168], [6.095, 9.319, 21.583], [5.529, 9.856, 17.633], [4.509, 2.079, 18.062], [8.491, 4.065, 23.59], [4.448, 0.739, 16.601], [9.149, 0.715, 13.162], [2.04, 1.172, 12.522], [10.316, 5.56, 13.13], [8.781, 1.294, 15.708], [2.544, 10.359, 14.319], [7.284, 6.417, 16.089], [5.382, 7.032, 15.494], [7.932, 6.346, 14.186], [7.824, 9.369, 18.814], [1.494, 3.73, 13.085], [3.982, 10.198, 12.509], [1.214, 7.336, 12.591], [2.167, 6.841, 19.515], [7.128, 6.581, 18.236], [0.709, 7.958, 16.198], [7.116, 8.93, 15.568], [2.474, 2.626, 19.358], [2.344, 0.38, 16.348]]}, "run_times": ["melt and quench of 2 cells with the learned potential PET-MAD, 64 runs (162 atoms): 2,131 to 4,715 s each on 4 vCPUs (AMD EPYC, Intel Xeon).", "r²SCAN relaxation, 127 runs (162 atoms): 116 to 2,075 s each on 16 vCPUs (AMD EPYC, Intel Xeon).", "HSE06 single point, 3 runs (162 atoms): 518 to 958 s each on 16 vCPUs (AMD EPYC)."]}